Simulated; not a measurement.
{"formula": "CaScGa", "space_group": "P4/nmm", "property": "orbital make-up of the electronic states", "method": {"name": "r²SCAN, with Löwdin's projections of the states", "program": "our DFT code", "known_error": "In our tests on 61 crystals, our DFT code and VASP agreed within 0.05 eV on a centre and 1 point on a share nine times in ten, but another choice of orbitals often changes a share by 10 to 60% of itself, and typically moves a centre by 0.1 eV, or by 0.3 for an early metal's d and 0.7 for a metal's p."}, "notes": ["Our DFT code projects the states on free atoms' orbitals, made orthogonal by Löwdin's method, and our own script averages over energy, so counts and shares are approximate.", "A shell's centre is the mean energy of the middle 80% of its filled states, over all its element's atoms, and its marks are the means around their 10% and 90% points. Its count includes its share of the bonds, so a formally empty shell has one too.", "Energies are from the Fermi level, and states are counted down to −17 eV. A shell may have gaps between its marks, so its centre is a mean and needn't be a level. Weight in a distant band can pull a mark far out, and the centre too.", "Densities of states are of both spins, and are converged to about 5%, except beside narrow peaks and in dips. Those at the Fermi level are averaged over about 0.1 eV, so beside a steep edge they take in its tail.", "The rest of the states lies in shells that aren't named, such as most elements' outer s, or in no orbital, as between the atoms. Most metals' empty p shells aren't projected on, so their neighbours' counts and shares take in part of that weight.", "The empty d shell of Ca is projected on for the shares, and not for the counts.", "The d shells of Ca and Sc are wide enough to take in part of the neighbours' states, so their weight in the filled states and at the Fermi level can be too high."], "caution": "The crystal's structure or ground state is in some doubt; see the notes after the results.", "values": {"filled_shells": {"Sc 3d": {"electrons_per_atom": 1.7, "centre_eV": -1.1, "lower_mark_eV": -4.0, "upper_mark_eV": -0.3}, "Ga 4s": {"electrons_per_atom": 1.4, "centre_eV": -5.86, "lower_mark_eV": -6.6, "upper_mark_eV": -4.3}, "Ga 4p": {"electrons_per_atom": 3.4, "centre_eV": -1.12, "lower_mark_eV": -2.4, "upper_mark_eV": -0.2}}, "states_at_the_fermi_level_per_eV_per_atom": 0.14, "mean_states_per_eV_per_atom_in_ranges_from_the_fermi_level": {"−1.5 to 0 eV": 0.89, "−0.3 to 0 eV": 0.78, "0 to 0.3 eV": 0.1, "0 to 1.5 eV": 0.68}, "shares_at_the_fermi_level_percent": {"Ga 4p": 63, "Sc 3d": 19, "Ca 3d": 11, "the rest": 6}, "states_at_the_fermi_level_per_eV_per_atom_of_its_element": {"Ca 3d": 0.046, "Sc 3d": 0.08, "Ga 4s": 0.001, "Ga 4p": 0.26}}, "structure": {"origin_choice": 2, "cell": {"a": 4.774, "c": 6.924}, "sites": [["Ca", "2c", 0.25, 0.25, 0.3619], ["Sc", "2a", 0.75, 0.25, 0], ["Ga", "2c", 0.25, 0.25, 0.7952]], "relaxed_in": "r²SCAN", "starting_structure": "a calculated one from the Alexandria database"}, "ground_state": {"method": "r²SCAN", "program": "our DFT code", "energy_above_hull_meV_per_atom": 43, "magnetic_order": "none"}, "notes_on_the_results": {"notes": ["Within 1.5 eV of the Fermi level the density of states, per eV and atom and averaged over about 0.1 eV, is highest (1.72) at −0.60 eV. It stays above half of that from −0.88 to −0.12 eV. Within 1.5 eV of the Fermi level it is lowest (0.083) at +0.10 eV.", "The remaining notes are on the crystal's structure and ground state.", "The ground state's bands, in r²SCAN, touch or overlap only slightly, and that functional can close a real gap."]}, "run_times": {"this_property": ["Our DFT code, r²SCAN single point with density of states, 2 runs (6 atoms, 320 k-points, 1,960-point k-mesh for the density of states): 82 to 83 s each on 4 vCPUs (Intel Xeon).", "Of these, the runs added for the analysis of the shells (methods run: r²SCAN) used 5.5 vCPU-minutes.", "Of these, the runs added for the analysis of the Fermi level (methods run: r²SCAN) used 5.5 vCPU-minutes.", "A calculation may also rest on runs that weren't added for it."]}}